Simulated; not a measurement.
{"formula": "BeCl2·4H2O", "space_group": "P2_1/c", "property": "effective masses", "method": {"name": "r²SCAN+rVV10 without spin–orbit coupling or phonons, as the bare bands' conductivity masses, averaged over each edge's carriers at 300 K", "program": "The DFT code and BoltzTraP2 26.3.1"}, "notes": ["A carrier's mass is the harmonic mean over directions.", "The distance to the next band is the least at one k-point, among the states within 0.1 eV of the edge.", "Values are capped at 50 mₑ. A heavier mass is only rough, and the interpolation's noise can make it far too light.", "The remaining notes are on the crystal's structure and ground state.", "In a crystal of molecules, the gap in r²SCAN+rVV10 was typically 35 to 45% narrower than by G₀W₀ in our tests."], "caution": "Some of these results are doubtful; see the notes after them.", "values": {"electron_mass_mₑ": 0.47, "electron_masses_by_direction_mₑ": {"at 2° from [101]": 0.46, "across that direction": 0.48}, "electron_density_of_states_mass_mₑ": 0.47, "effective_density_of_conduction_states_at_300_K_per_cm3": 8.1e+18, "conduction_bottom_at": "Γ", "distance_to_the_next_conduction_band_eV": 0.91, "hole_mass_mₑ": 8.7, "hole_masses_by_direction_mₑ": {"along c": 3.8, "along b": 15, "normal to the bc plane": "over 50"}, "hole_density_of_states_mass_mₑ": 9.8, "effective_density_of_valence_states_at_300_K_per_cm3": 7.7e+20, "valence_top_at": "Γ", "distance_to_the_next_valence_band_eV": 0.0}, "structure": {"cell": {"a": 6.551, "b": 12.863, "c": 7.801, "beta": 103.56}, "sites": [["Be", "4e", 0.1838, 0.0972, 0.2557], ["O", "4e", 0.0376, 0.5945, 0.3898], ["O", "4e", 0.1461, 0.144, 0.4372], ["O", "4e", 0.2855, 0.5175, 0.786], ["O", "4e", 0.339, 0.1716, 0.176], ["H", "4e", 0.004, 0.1675, 0.4433], ["H", "4e", 0.1179, 0.6584, 0.4307], ["H", "4e", 0.1381, 0.5395, 0.3756], ["H", "4e", 0.2195, 0.124, 0.558], ["H", "4e", 0.2595, 0.5752, 0.8611], ["H", "4e", 0.3601, 0.1547, 0.0583], ["H", "4e", 0.4132, 0.5354, 0.7446], ["H", "4e", 0.4725, 0.1933, 0.2546], ["Cl", "4e", 0.2787, 0.7073, 0.0177], ["Cl", "4e", 0.3183, 0.0762, 0.8148]], "relaxed_in": "r²SCAN+rVV10", "starting_structure": "a calculated one from the Materials Project"}, "ground_state": {"method": "r²SCAN+rVV10", "program": "dft", "energy_above_hull_meV_per_atom": 0, "magnetic_order": "none"}, "notes_on_the_results": {"notes": ["Holes, whose edge lies at Γ: 3.79 mₑ along c, 14.8 along b and 72 normal to the bc plane, with a harmonic mean of 8.69. Their density-of-states mass, with all bands and valleys, is 9.79 mₑ. At the edge's own wavevector, the next band lies 0.04 eV lower. Among the states within 0.1 eV of the edge, that vertical distance falls to zero."], "on_the_method": {"known_error": "We have no test on crystals of molecules or on bands as narrow as its holes', whose masses depend strongly on the functional, and whose real carriers often hop as small polarons."}}, "run_times": {"this_property": ["r²SCAN+rVV10 single point with band energies, 7 runs (60 atoms, 20 k-points): from 8 s (bands at 1 k-point) to 41 s (bands at 320 k-points) on 16 vCPUs (AMD EPYC), summing to 3.1 min.", "BoltzTraP2, band interpolation and Boltzmann transport (60 atoms, 16 bands, 465 irreducible k-points): 13 s on 4 vCPUs (AMD EPYC).", "Together these used 51 vCPU-minutes."]}}